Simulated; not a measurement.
{"formula": "Cu2In", "space_group": "P6_3/mmc", "property": "surface energy and work function", "of": {"face": "(2 1 -3 0)", "terminations": ["CuIn, with CuIn at 0.48 Å beneath it as cut", "2 Cu, with CuIn at 0.48 Å beneath it as cut"]}, "method": {"name": "r²SCAN on a slab", "program": "dft", "known_error": "In our r²SCAN tests, work functions were 0.2 eV too low on average and up to 0.7 (37 faces of 16 crystals), and five elements' mean surface energies within 21% of measurement; compounds' are untested."}, "notes": ["The surface stress is rough: in our test on one face of a metal, it went from 0.8 to 1.9 N/m with the mesh and the thickness.", "The cut breaks 32.3 Cu–In (2.54 to 2.87 Å) and 22.6 Cu–Cu (2.87 Å) bonds per nm², for the two new faces together.", "The slab's two sides differ, so its energy and stress are their means, and any pair of numbers is in the order of the terminations.", "The slab is bare and stoichiometric. A learned potential (PET-OMat) chose its cut and starting positions, from which r²SCAN relaxed it, with its middle held. A reconstruction may have been missed, and no other thickness was tried.", "The remaining notes are on the crystal's structure and ground state.", "A real form can lie above another if it is made at high pressure or temperature. DFT can also misrank two forms, as r²SCAN puts rutile above anatase, and hcp Co above bcc."], "caution": "Some of these results are doubtful; see the notes after them.", "structure": {"cell": {"a": 4.405, "c": 5.31}, "sites": [["Cu", "2a", 0, 0, 0], ["Cu", "2c", "1/3", "2/3", 0.25], ["In", "2d", "1/3", "2/3", 0.75]], "relaxed_in": "r²SCAN", "starting_structure": "a calculated one from the Materials Project", "slab": {"atoms": 48, "thickness_A": 11.5, "surface_cell": {"a": 5.31, "b": 11.65, "gamma": 90.0}}}, "values": {"mean_surface_energy_J_per_m2": 0.85, "work_function_eV": [4.29, 4.5], "mean_tensile_surface_stress_averaged_over_directions_N_per_m": 2.1, "outer_atoms_move_out_from_slab_middle_A": [{"Cu": -0.61, "In": -0.15}, {"Cu": -0.4}]}, "ground_state": {"method": "r²SCAN", "program": "dft", "energy_above_hull_meV_per_atom": 104, "magnetic_order": "none"}, "notes_on_the_results": {"notes": ["Relaxing forms new Cu–Cu bonds of 2.77 Å in place of severed ones.", "It moves Cu atoms by up to 1.4 Å, so the values are of a face that has rearranged, and may no longer end as it was cut.", "Relaxed in a learned potential, the crystal itself gains a little by distorting, which may have lowered this surface energy by up to 0.08 J/m².", "Another cut of this face gives 0.89 J/m².", "The remaining notes are on the crystal's structure and ground state.", "Another structure of this formula, one from Alexandria in space group Fd-3m, lies 102 meV per atom below the crystal."]}, "run_times": {"this_property": ["The learned potential PET-OMat, first guess at the structure, which DFT may not use (6 atoms): 13 s on 4 vCPUs (AMD EPYC).", "The learned potential PET-OMat, screening and relaxations of candidate slabs, 4 runs (at most 112 atoms): from 84 s (1 face) to 7.2 min (13 faces) on 16 vCPUs, summing to 12 min.", "r²SCAN relaxation in a fixed cell, 6 runs (cell with vacuum): from 18 min (48 atoms, 24 k-points, 4 steps) to 3.5 h (96 atoms, 15 k-points, 13 steps) on 16 vCPUs, summing to 6.6 h.", "r²SCAN single point, 9 runs: from 61 s (6 atoms, 2,256 k-points) to 8.7 min (48 atoms, 55 k-points, cell with vacuum) on 16 vCPUs, summing to 37 min.", "r²SCAN single point, 2 runs (96 atoms, cell with vacuum): 10 min (24 k-points) and 20 min (32 k-points) on 32 vCPUs (AMD EPYC).", "Together these used 134 vCPU-hours.", "These runs were for 6 cuts of its faces together."]}}